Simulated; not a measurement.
{"formula": "K2MoF6", "space_group": "P-3m1", "property": "Bader charges", "method": {"name": "r²SCAN+U (U = 2.7 eV on Mo), with Bader's analysis of the density", "program": "our DFT code", "known_error": "In our tests on over 100 crystals, our DFT code's and VASP's mean charges of an element differed by 0.01 e in the median, and by about 0.3 e at most, in perchlorates, where our DFT code's match a calculation with all the electrons."}, "notes": ["A Bader charge is not an oxidation state: in a salt it's usually smaller, and in an alloy it also counts how the atoms share the space.", "Our own script averages the atoms' charges, and gives any maximum of the density on a bond between two like atoms of a non-metal or metalloid to those atoms.", "The remaining notes are on the crystal's structure and ground state.", "The gap in r²SCAN+U may be too narrow, but a U on Mo or W can also open a gap in a crystal that is really a metal.", "r²SCAN+U can choose the wrong magnetic order, or give one to a crystal that really has none."], "caution": "The crystal's structure or ground state is in some doubt; see the notes after the results.", "values": {"mean_charges_e": {"K": 0.92, "Mo": 2.6, "F": -0.74}, "mean_basin_volumes_Å3": {"K": 18.7, "Mo": 10.2, "F": 14.7}}, "structure": {"cell": {"a": 5.803, "c": 4.653}, "sites": [["K", "2d", "1/3", "2/3", 0.3002], ["Mo", "1a", 0, 0, 0], ["F", "6i", 0.1621, 0.8379, 0.7641]], "relaxed_in": "r²SCAN+U (U = 2.7 eV on Mo)", "starting_structure": "a calculated one, made by putting other elements into a structure from the Materials Project or the Crystallography Open Database and relaxing it with the learned potential PET-OMat"}, "ground_state": {"method": "r²SCAN+U", "program": "our DFT code", "energy_above_hull_meV_per_atom": 0, "magnetic_order": "ferromagnetic", "kind_of_order_is_decided_in_this_method": false}, "notes_on_the_results": {"notes": ["The remaining notes are on the crystal's structure and ground state.", "The magnetic order is undecided, since the lowest states are too close to rank with confidence.", "The gap depends on the order: in r²SCAN+U and on the same k-points, another state, with opposed spins and no net moment, has a gap that is 0.08 eV wider."]}, "run_times": {"this_property": ["Our DFT code, r²SCAN+U single point with Bader charges (9 atoms, 384 k-points, spin-polarised): 37 s on 4 vCPUs (Intel Xeon)."]}}